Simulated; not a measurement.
{"formula": "HfVSe4", "space_group": "C2/m", "property": "band gap", "method": {"name": "HSE06, without phonons or spin–orbit coupling", "program": "dft", "known_error": "In our tests HSE06 left no gap in two magnets that are measured to have one of about 1 eV or more."}, "notes": ["The calculation keeps the crystal's symmetry, so it could miss a gap that needs orbitals or charges to order, or atoms to pair.", "The remaining notes are on the crystal's structure and ground state.", "Without a U, r²SCAN+rVV10 can turn an insulating sulfide or selenide with moments into a metal, as r²SCAN did GaV₄S₈ in our tests, though most such metals had no gap in HSE06 either.", "r²SCAN+rVV10 can give a metal moments that are too large, or that the real one lacks, and can choose the wrong order."], "caution": "The crystal's structure or ground state is in some doubt; see the notes after the results.", "structure": {"cell": {"a": 13.758, "b": 3.594, "c": 6.228, "beta": 116.77}, "sites": [["Hf", "2a", 0, 0, 0], ["V", "2d", 0, 0.5, 0.5], ["Se", "4i", 0.1237, 0, 0.7759], ["Se", "4i", 0.3713, 0, 0.6963]], "relaxed_in": "r²SCAN+rVV10", "starting_structure": "a guess, made by putting other elements into a structure that a learned potential had relaxed, and scaling its cell"}, "values": {"band_gap_eV": 0.0}, "ground_state": {"method": "r²SCAN+rVV10", "program": "dft", "energy_above_hull_meV_per_atom": 54, "band_gap_eV": 0.0, "band_gap_with_spin_orbit_eV": 0.0, "magnetic_order": "ferromagnetic", "kind_of_order_is_decided_in_this_method": false}, "notes_on_the_results": {"notes": ["Neither spin has a gap at the Fermi level in HSE06.", "The remaining notes are on the crystal's structure and ground state.", "The magnetic order is undecided, since the lowest states are too close to rank with confidence."]}, "run_times": {"this_property": ["HSE06 single point with band energies, 2 runs (6 atoms, 135 k-points, bands at 11 k-points, spin-polarised): 78 to 81 s each on 16 vCPUs (AMD EPYC).", "PBEsol+U single point, 6 runs (6 atoms, 16 k-points, spin-polarised): 3 to 7 s each on 4 vCPUs (AMD EPYC), summing to 29 s.", "PBEsol+U search for the lowest filling of the orbitals (6 atoms, 16 k-points, spin-polarised, light settings): 18 s on 4 vCPUs (AMD EPYC).", "Together these used 46 vCPU-minutes."]}}